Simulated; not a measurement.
{"formula": "La2HfZrP4", "space_group": "P2/m", "property": "orbital make-up of the electronic states", "method": {"name": "r²SCAN, with Löwdin's projections of the states", "program": "our DFT code", "known_error": "In our tests on 61 crystals, our DFT code and VASP agreed within 0.05 eV on a centre and 1 point on a share nine times in ten, but another choice of orbitals often changes a share by 10 to 60% of itself, and typically moves a centre by 0.1 eV, or by 0.3 for an early metal's d and 0.7 for a metal's p."}, "notes": ["Our DFT code projects the states on free atoms' orbitals, made orthogonal by Löwdin's method, and our own script averages over energy, so counts and shares are approximate.", "A shell's centre is the mean energy of the middle 80% of its filled states, over all its element's atoms, and its marks are the means around their 10% and 90% points. Its count includes its share of the bonds, so a formally empty shell has one too.", "Energies are from the Fermi level, and states are counted down to −12 eV, or −17 for La 5d, Hf 5d, Zr 4d and P 3p. A shell may have gaps between its marks, so its centre is a mean and needn't be a level. Weight in a distant band can pull a mark far out, and the centre too.", "Densities of states are of both spins, and are converged to about 5%, except beside narrow peaks and in dips. Those at the Fermi level are averaged over about 0.1 eV, so beside a steep edge they take in its tail.", "The rest of the states lies in shells that aren't named, such as most elements' outer s, or in no orbital, as between the atoms. Most metals' empty p shells aren't projected on, so their neighbours' counts and shares take in part of that weight.", "The d shell of La is wide enough to take in part of the neighbours' states, so its weight in the filled states and at the Fermi level can be too high.", "The f shell of La is empty in the free atom, so its count is mixed in from other states, and its weight in the filled states and at the Fermi level depends much on the projection.", "These states are calculated without spin–orbit coupling, which would split Hf 5d."], "structure": {"cell": {"a": 6.822, "b": 3.938, "c": 7.01, "beta": 108.93}, "sites": [["La", "1a", 0, 0, 0], ["La", "1e", 0.5, 0.5, 0], ["Hf", "1f", 0, 0.5, 0.5], ["Zr", "1g", 0.5, 0, 0.5], ["P", "2m", 0.2364, 0, 0.716], ["P", "2n", 0.2587, 0.5, 0.2828]], "relaxed_in": "r²SCAN", "starting_structure": "a calculated one from the Alexandria database"}, "values": {"filled_shells": {"La 5d": {"electrons_per_atom": 2.1, "centre_eV": null, "lower_mark_eV": null, "upper_mark_eV": -0.8}, "La 4f": {"electrons_per_atom": 0.2, "centre_eV": -2.06, "lower_mark_eV": -5.6, "upper_mark_eV": -0.2}, "Hf 5d": {"electrons_per_atom": 2.8, "centre_eV": null, "lower_mark_eV": null, "upper_mark_eV": -1.0}, "Zr 4d": {"electrons_per_atom": 2.9, "centre_eV": null, "lower_mark_eV": null, "upper_mark_eV": -0.7}, "P 3p": {"electrons_per_atom": 3.8, "centre_eV": -3.19, "lower_mark_eV": -4.7, "upper_mark_eV": -1.9}}, "states_at_the_fermi_level_per_eV_per_atom": 0.38, "mean_states_per_eV_per_atom_in_ranges_from_the_fermi_level": {"−1.5 to 0 eV": 0.19, "−0.3 to 0 eV": 0.35, "0 to 0.3 eV": 0.38, "0 to 1.5 eV": 0.49}, "shares_at_the_fermi_level_percent": {"Zr 4d": 27, "La 5d": 25, "Hf 5d": 19, "P 3p": 14, "La 4f": 8, "the rest": 6}, "states_at_the_fermi_level_per_eV_per_atom_of_its_element": {"La 5d": 0.39, "La 4f": 0.12, "Hf 5d": 0.59, "Zr 4d": 0.81, "P 3p": 0.11}}, "ground_state": {"method": "r²SCAN", "program": "our DFT code", "energy_above_hull_meV_per_atom": 31, "magnetic_order": "none"}, "notes_on_the_results": {"notes": ["Part of La 5d lies far down, among the s bands, which pull its lower mark down to −9.4 eV, and can pull its centre too, which comes out at −3.39 eV, so neither is given as a value.", "Part of Hf 5d lies far down, among the s bands, which pull its lower mark down to −8.8 eV, and can pull its centre too, which comes out at −3.49 eV, so neither is given as a value.", "Part of Zr 4d lies far down, among the s bands, which pull its lower mark down to −7.8 eV, and can pull its centre too, which comes out at −3.14 eV, so neither is given as a value.", "Within 1.5 eV of the Fermi level the density of states, per eV and atom and averaged over about 0.1 eV, is highest (0.86) at the upper end of that range. Within 1.5 eV of the Fermi level it is lowest (0.11) at −1.20 eV."]}, "run_times": {"this_property": ["Our DFT code, r²SCAN single point with density of states (8 atoms, 324 k-points, 1,700-point k-mesh for the density of states): 30 s on 16 vCPUs (AMD EPYC)."]}}